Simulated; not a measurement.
{"material": "amorphous Si₆₅Al₃₀Y₅ oxynitride with 55% N", "nominal_atomic_percent": {"Al": 12.34, "N": 32.38, "O": 26.49, "Si": 26.73, "Y": 2.06}, "how_its_cells_were_made": "The learned potential PET-MAD-S 1.6 cooled 6 melts of about 100 atoms (starting temperature 3700 to 4200 K) at 82 to 93 K/ps, with its pressure corrected to DFT's, to 45% of their starting temperature, and then to 300 K in a few ps. VASP, in r²SCAN+rVV10 without spin, then relaxed each glass's atoms and volume at 0 K. Springs kept the hot anions from pairing. So fast a quench leaves more disorder than a real glass has, and the composition may really crystallise or unmix.", "cell": "Number 3 of 6. One cell's values scatter about the glass's.", "atoms_in_the_cell": {"Al": 12, "N": 32, "O": 25, "Si": 26, "Y": 2}, "structure": {"method": "A learned potential's quench, last relaxed in r²SCAN+rVV10 by our DFT code.", "cubic_cell_side_angstrom": 10.506, "positions_angstrom": {"Al": [[1.2, 4.02, 5.25], [8.2, 3.7, 8.42], [8.65, 8.57, 6.14], [8.09, 9.01, 9.15], [5.19, 9.36, 9.97], [9.42, 5.22, 5.81], [4.0, 9.44, 2.18], [6.88, 1.14, 2.75], [9.57, 4.38, 0.99], [10.03, 10.4, 10.06], [3.54, 3.87, 6.86], [2.74, 3.21, 9.74]], "N": [[5.39, 0.57, 9.36], [6.14, 6.32, 6.55], [7.34, 7.46, 2.65], [6.16, 1.06, 4.59], [10.25, 9.23, 3.95], [6.96, 5.0, 4.15], [1.34, 0.36, 5.33], [4.38, 8.3, 0.83], [3.69, 1.0, 4.92], [0.06, 1.15, 8.7], [3.17, 0.28, 7.57], [9.94, 3.82, 4.79], [8.13, 0.38, 9.13], [3.63, 3.31, 0.8], [10.37, 0.33, 1.33], [10.2, 3.08, 2.06], [3.94, 2.89, 8.41], [8.18, 5.14, 1.91], [9.78, 8.63, 9.67], [1.89, 7.36, 4.74], [8.61, 5.27, 7.46], [4.65, 9.04, 6.1], [2.42, 9.54, 3.11], [5.0, 3.66, 5.66], [9.17, 10.35, 6.43], [4.7, 6.49, 4.56], [7.85, 10.1, 2.71], [2.12, 2.85, 6.29], [9.68, 1.17, 3.86], [4.14, 8.36, 8.79], [2.11, 1.78, 2.7], [5.29, 9.3, 3.48]], "O": [[0.22, 5.64, 0.52], [6.82, 1.46, 0.99], [6.91, 2.9, 9.27], [0.66, 5.6, 6.35], [7.67, 2.78, 3.04], [4.2, 0.62, 1.58], [7.07, 8.46, 5.11], [10.17, 7.81, 6.66], [5.56, 4.85, 1.81], [1.32, 2.24, 0.13], [2.0, 7.15, 10.24], [7.79, 8.0, 7.65], [7.09, 6.04, 9.32], [4.31, 5.86, 10.28], [4.77, 2.72, 3.08], [6.78, 8.7, 10.21], [2.41, 4.77, 4.2], [2.77, 5.69, 1.75], [9.03, 6.54, 4.65], [8.73, 2.46, 7.3], [2.06, 8.08, 7.27], [9.47, 3.57, 9.82], [1.35, 3.88, 8.88], [0.89, 7.5, 2.21], [3.2, 5.59, 6.52]], "Si": [[4.98, 2.28, 4.67], [8.05, 6.19, 3.41], [4.06, 4.88, 1.11], [0.72, 1.81, 1.66], [3.08, 6.05, 4.91], [9.51, 10.33, 2.74], [2.42, 1.24, 6.28], [0.31, 2.69, 9.32], [9.1, 0.97, 7.76], [3.46, 9.01, 7.4], [3.63, 7.42, 10.1], [6.91, 4.23, 2.64], [5.03, 10.28, 4.86], [7.34, 6.35, 7.77], [1.1, 7.23, 6.2], [6.85, 1.4, 9.88], [5.7, 5.18, 5.27], [4.24, 1.28, 8.44], [3.67, 2.09, 1.98], [1.46, 6.45, 1.16], [6.93, 8.87, 3.37], [1.24, 8.4, 3.53], [5.54, 7.64, 5.59], [10.19, 0.11, 5.1], [2.28, 0.52, 3.87], [9.43, 2.82, 3.57]], "Y": [[6.5, 6.78, 0.72], [10.5, 6.84, 8.89]]}}, "density": {"method": "The volume that VASP's r²SCAN+rVV10 gave after the learned potential's quench.", "known_error": "It was 4% from the measured density (root mean square) in 45 oxide glasses and dense films.", "g_per_cm3": 2.98}, "thermal_conductivity": {"method": "Calculated by the harmonic theory of Allen and Feldman, in r²SCAN+rVV10 without spin, by our plane-wave PAW DFT code. That relaxed the cell's atoms again at its volume, to 0.003 eV/Å, and found its force constants by perturbation theory, at 500 eV and Γ. They were interpolated to 4×4×4 wavevectors, with the long-ranged forces of the Born charges. A mode's diffusivity sums its couplings to the others by the heat flux, and we gave that sum's delta function a Gaussian's standard deviation of 1.7 meV, which is four spacings of the lower half of the modes. The modes have Bose–Einstein statistics, and the structure is frozen at every temperature. Anharmonicity, the long free paths of sound waves, any electrons' heat and a film's interfaces are left out.", "known_error": "It usually reads low, and it failed its check on films. For about 55 bulk oxide glasses at room temperature, it gave a median 0.8 of the measured value, and 0.65 to 1.1 for eight in ten. About a quarter of those were measured as diffusivities, which we multiplied by our own heat capacities. For 19 oxide and nitride films the median was 0.8 too, but that range was 0.5 to 1.6, and it predicted the changes between one laboratory's films no better than assuming none. In–Zn and In–Ga–Zn oxides read 0.45 to 0.75, and no oxide of Hf or Zr could be checked. Other temperatures are nearly unchecked, and the cold values can be much lower still, as Si₃N₄'s was at 100 K.", "at_300_k_w_per_m_k": 1.16, "along_x_y_and_z_at_300_k_w_per_m_k": [1.17, 1.26, 1.04], "by_temperature_w_per_m_k": {"100 K": 0.449, "150 K": 0.705, "200 K": 0.9, "250 K": 1.05, "300 K": 1.16, "400 K": 1.3, "500 K": 1.39, "600 K": 1.45}}, "dielectric_response": {"method": "Perturbation theory in r²SCAN+rVV10 by our DFT code, on a shifted 2×2×2 mesh, with the ions' part from the harmonic modes at Γ. One soft mode can dominate that part in a cell.", "known_error": "These weren't themselves checked against measurements. In 356 oxide cells both constants were a median 2% above those of a method in VASP, whose static constant erred by about 25% against measured oxides. That one was 1.6 to 1.8 times too high for five of nine films with much La or Zr, and only 0.4 to 0.6 of the four highest measured constants, those of Nb₂O₅, SrTa₂O₆, LaLuO₃ and a bismuth borate.", "electronic_dielectric_constant": 3.39, "static_dielectric_constant": 8.0, "mean_born_charges_e": {"Al": 2.74, "N": -2.27, "O": -1.96, "Si": 3.13, "Y": 3.65}}, "run_times": ["r²SCAN+rVV10 relaxation, perturbation theory with a field and Allen–Feldman sums in our DFT code (97 atoms): 327 s on 16 vCPUs (AMD EPYC)."]}